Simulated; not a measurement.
{"series": "Guests put into the same voids of amorphous Ru₅₀Zr₅₀, in which only the guest changes", "guest": "K", "host": "amorphous Ru₅₀Zr₅₀", "what": "One extra K atom, put in turn into each cell's roomiest void and the roomiest that lies 4.5 Å or more from that, and the lowest way that was found out of the place in which it comes to rest. That can be the site of a host atom, which it has pushed away. These are single hops, often uphill or with neighbours moving too, and not a path across the film.", "method": "Plane-wave PAW DFT in our DFT code, in neutral cells at the host's own lattice, with a Gaussian smearing of 0.1 eV and no vibrational terms. r²SCAN relaxed the atoms to about 0.025 eV/Å, and ran climbing-image elastic bands to 0.06, at the one k-point (¼, ¼, ¼) and without the program's default test that a top has only one unstable direction. Its energies are single points with a search for lower electronic states, on a shifted 2×2×2 mesh, with a smooth cutoff centred on 510 eV, and are extrapolated to no smearing. PBEsol and RPBE have the same structures, scaled to the host's volume in that functional, with no relaxation or search of their own, so a very low barrier can come out negative. They start from r²SCAN's state, or for a foreign guest from V to Ni afresh, with a moment on it.", "search": "The learned potential PET-MAD-S 1.6 let the guest fall, up to six times, to any lower state that it found within 2 Å or behind a barrier under 0.3 eV. It then pulled it in up to 16 directions until it rested in a well 2 Å or more away, and relaxed up to six of those paths. r²SCAN ran up to four of the lowest. From r²SCAN's start, another learned potential then made bands to up to 32 points around the guest, and r²SCAN ran up to three of the lowest. Where r²SCAN met a lower start, both searches proposed again from there, for up to six rounds in all. r²SCAN's lowest band from the last start that moves the guest 1.8 Å or more is given, with any that ends in a well preferred.", "definitions": "The solution energy is the cell's with the guest, less the host's and that of an atom of the guest's element. Where the host relaxed to a lower state once the guest was taken out, that state is the reference (host_settled_by_eV). The barrier is the path's top over its start, and the top over the element is the sum of those two. Any settling of the glass along the path counts in its top and end. An element's reference is its crystal, relaxed in each functional: body-centred cubic K. A rate is (kT/h) exp(−barrier/kT), with that prefactor assumed, for a guest that is already at the start. It ignores the hop back, and so is no rate of diffusion. Neighbours lie within 0.45 Å of the sum of the two covalent radii. Charges and volumes are Bader's, and are null where the program warned of unstable basins at or beside the guest, and for Be, whose charges proved erratic. Moments are Hirshfeld's, and in a host that is otherwise no magnet a small one on the cell alone may be an artefact. atoms_near lists those within 3.6 Å of the guest, by their x, y and z from it in Å. band is at the one k-point, and gives each image's distance of the guest from its start in Å, and its energy in eV. Of the other bands, an unfinished one was usually stopped as too high, so its top is no saddle, and one to no well ends under 0.05 eV below its top. band's_warnings are the program's own codes. estimated_change_at_a_relaxed_volume_eV comes from the pressures and the bulk modulus, and isn't included in any value.", "lab_check": "This missed its check. In 16 scored cases in glasses of metals alone, the main method's mean barrier was on average 48% from the measured activation energy of diffusion (Hahn et al., 1987; Dörner and Mehrer, 1991; Sharma et al., 1994; Faupel et al., 2003; Rigoni et al., 2024), and too low in all, where our mark was 20%. So these single hops' barriers and rates shouldn't be taken for those of long-range diffusion. Changes between guests in one glass were off by a mean of 0.18 eV, or 65% of their measured size, and 8 of the 8 over 0.3 eV had the right sign. Ag's mean barrier in CuZr was 32% over a doubtful measurement that we had set aside beforehand. No solution energy was checked.", "known_errors": "Sites differ, so in nitrides and carbides a case's mean solution energy has a standard error of about 0.24 eV (34% of its typical size), and its mean barrier one of 0.23 eV (18%). In other hosts those are 0.16 eV (26%) and 0.18 eV (16%). A missed path leaves a barrier too high, and a missed site leaves a solution energy too high and usually its barrier too low. A settling of the glass that no run exposed counts as binding, and leaves a solution energy too low. The later rounds of the search lowered the first round's top by over 0.1 eV in 161 of 791 voids. In 5% of hops the motion across the top is chiefly the host's, so the barrier of the guest's own step may differ. In 15 cases, a search twice as hard from another seed moved 90 solution energies by a mean of 0.24 eV (31% of their mean size): 22 down and 14 up by over 0.1 eV, and at worst by 2.0. It moved 88 barriers by a mean of 0.29 eV (22% of their mean size): 22 down and 24 up by over 0.1 eV, and at worst by 2.5. It moved those 15 cases' mean barriers by a mean of 0.16 eV (12% of their mean size). Going from the one k-point to the mesh moved 1309 barriers of voids and vacancies by a mean of 0.05 eV (5% of their mean size), and a 3×3×3 mesh then moved 16 voids' barriers by a mean of 0.02 eV (1% of their mean size). VASP's r²SCAN, on the same structures, differed from 23 barriers by a mean of 0.005 eV (0.5% of their mean size). The test of a top's order left 13 voids' barriers unchanged, 12 of them in metallic glasses. Three more, in trial cells of nitrides, gave no comparison, as the repeat found a lower start. No larger cell was tried.", "the_host": {"cells": "3 periodic cells with no surface, chosen from four or five for a low energy and no strong Bragg peak, though so small a cell can be partly ordered or demixed. Learned potentials quenched them from the melt (NEP89, under 1 GPa, at about 7 and 30 K/ps; PET-MAD-S 1.6 at about 50 K/ps). The learned PET-MAD-S 1.6 annealed each briefly and kept whichever of 570 or more local disturbances, swaps of unlike atoms among them, lowered it, and r²SCAN relaxed it to about zero stress. Such a glass can still settle further, and a deposited film can be more porous, less pure or crystalline.", "atoms_in_a_cell": {"Ru": 50, "Zr": 50}, "in_r²SCAN_without_spin": {"density_g_cm3": 8.82, "one_cell's_rough_bulk_modulus_GPa": 170, "states_at_the_Fermi_level_per_eV_and_atom": 0.71}}, "over_the_voids": {"solution_energy_eV": {"count": 6, "mean": {"r²SCAN": 3.86, "PBEsol": 3.74, "RPBE": 3.96}, "r²SCAN's_range": [3.3, 4.36], "r²SCAN's_standard_error": 0.15, "methods'_agreement_beyond_0.05_eV": {"on_each_member's_sign": {"agree": 6, "disagree": 0}, "on_each_pair's_order": {"agree": 12, "disagree": 1, "too_close_to_tell": 2}}}, "barrier_eV": {"count": 6, "mean": {"r²SCAN": 1.11, "PBEsol": 1.17, "RPBE": 1.07}, "r²SCAN's_range": [0.2, 1.93], "r²SCAN's_standard_error": 0.27, "methods'_agreement_beyond_0.05_eV": {"on_each_member's_sign": {"agree": 6, "disagree": 0}, "on_each_pair's_order": {"agree": 12, "disagree": 1, "too_close_to_tell": 2}}}, "top_over_the_element_eV": {"count": 6, "mean": {"r²SCAN": 4.97, "PBEsol": 4.9, "RPBE": 5.02}, "r²SCAN's_range": [4.13, 5.52], "r²SCAN's_standard_error": 0.19, "methods'_agreement_beyond_0.05_eV": {"on_each_member's_sign": {"agree": 6, "disagree": 0}, "on_each_pair's_order": {"agree": 12, "disagree": 0, "too_close_to_tell": 3}}}}, "voids": [{"cell": 1, "took_the_site_of_a_host_atom": "Ru", "solution_energy_eV": {"r²SCAN": 3.59, "PBEsol": 3.42, "RPBE": 3.69}, "barrier_eV": {"r²SCAN": 1.93, "PBEsol": 2.13, "RPBE": 1.86}, "top_over_the_element_eV": {"r²SCAN": 5.52, "PBEsol": 5.55, "RPBE": 5.55}, "end_over_start_eV": {"r²SCAN": 1.33, "PBEsol": 1.39, "RPBE": 1.28}, "log10_of_the_hop's_rate_per_s": {"100 °C": {"r²SCAN": -13.2, "PBEsol": -15.8, "RPBE": -12.2, "spread": 3.6}, "400 °C": {"r²SCAN": -1.3, "PBEsol": -2.8, "RPBE": -0.8, "spread": 2.0}}, "in_r²SCAN": {"start's_distance_from_the_void_Å": 1.5, "at_the_start": {"neighbours": {"Ru": {"count": 6, "shortest_Å": 2.83, "mean_Å": 3.11}, "Zr": {"count": 8, "shortest_Å": 2.98, "mean_Å": 3.27}}, "charge_e": 0.48, "volume_Å³": 14.8, "moment_μB": 0.0, "atoms_near": "Ru -0.25 -2.58 1.13; Ru -2.54 0.92 -0.86; Zr 0.77 2.27 -1.77; Zr 2.84 0.84 0.33; Ru -0.74 2.86 0.46; Zr 0.89 -2.36 -1.62; Ru 1.75 -0.94 2.38; Zr -2.18 -2.18 -0.66; Zr 0.56 1.64 2.71; Zr -2.83 0.01 1.65; Ru 1.22 -0.34 -3.19; Ru 2.51 -2.32 0.46"}, "host_atoms_displaced_over_1_Å_at_the_start": {"Ru": 1}, "rise_in_the_cell's_pressure_on_insertion_GPa": 2.45, "estimated_change_at_a_relaxed_volume_eV": {"solution_energy": -0.2, "barrier": -0.32}, "at_the_top": {"neighbours": {"Ru": {"count": 4, "shortest_Å": 2.61, "mean_Å": 3.07}, "Zr": {"count": 10, "shortest_Å": 2.94, "mean_Å": 3.5}}, "charge_e": 0.5, "volume_Å³": 16.1, "moment_μB": 0.0, "atoms_near": "Ru -1.51 -1.83 -1.11; Ru 2.07 1.60 0.53; Zr -1.48 -1.79 1.81; Zr 2.15 1.03 -2.13; Zr 1.83 0.11 2.63; Ru -1.21 0.76 3.01; Zr -0.82 2.21 -2.38; Zr -2.60 1.94 1.05; Zr 1.70 -2.96 -1.12"}, "moving_most_across_the_top": "the guest", "at_the_end": {"neighbours": {"Ru": {"count": 5, "shortest_Å": 2.68, "mean_Å": 3.16}, "Zr": {"count": 11, "shortest_Å": 2.82, "mean_Å": 3.48}}, "charge_e": 0.49, "volume_Å³": 15.3, "moment_μB": 0.0}, "jump_Å": 3.06, "neighbours_left_behind": 7, "other_atoms_that_moved_over_1_Å": ["Zr 2.3", "Ru 1.5", "Ru 1.2"], "band": [[0.0, 0.0], [0.1, 0.06], [0.2, 0.57], [0.4, 1.01], [0.6, 1.46], [0.9, 1.67], [1.5, 1.92], [1.9, 1.96], [2.3, 1.84], [2.7, 1.61], [3.1, 1.46]], "other_bands'_tops_eV": ["2.43 (unfinished)", "2.80 (unfinished)"], "moved_with_spin": false, "rise_in_the_cell's_pressure_from_start_to_top_GPa": 1.49}}, {"cell": 1, "took_the_site_of_a_host_atom": "Zr", "solution_energy_eV": {"r²SCAN": 4.06, "PBEsol": 4.03, "RPBE": 4.13}, "barrier_eV": {"r²SCAN": 0.98, "PBEsol": 0.8, "RPBE": 0.89}, "top_over_the_element_eV": {"r²SCAN": 5.04, "PBEsol": 4.84, "RPBE": 5.02}, "end_over_start_eV": {"r²SCAN": 0.27, "PBEsol": 0.26, "RPBE": 0.37}, "log10_of_the_hop's_rate_per_s": {"100 °C": {"r²SCAN": -0.3, "PBEsol": 2.0, "RPBE": 0.8, "spread": 2.3}, "400 °C": {"r²SCAN": 5.8, "PBEsol": 7.1, "RPBE": 6.5, "spread": 1.3}}, "in_r²SCAN": {"start's_distance_from_the_void_Å": 1.5, "at_the_start": {"neighbours": {"Ru": {"count": 6, "shortest_Å": 3.1, "mean_Å": 3.41}, "Zr": {"count": 9, "shortest_Å": 3.07, "mean_Å": 3.39}}, "charge_e": 0.56, "volume_Å³": 16.4, "moment_μB": 0.0, "atoms_near": "Zr 1.00 -2.79 0.78; Zr -1.20 0.48 -2.79; Zr -1.63 2.47 0.94; Ru 1.67 -1.98 -1.72; Ru 1.05 2.48 1.72; Zr 3.01 1.36 -0.44; Zr -2.74 -1.69 -0.88; Ru -1.73 -2.58 1.33; Ru -3.17 0.13 1.27; Zr -0.32 0.82 3.31; Ru 0.37 -1.60 3.11; Zr 2.58 -0.44 2.39"}, "host_atoms_displaced_over_1_Å_at_the_start": {"Ru": 1, "Zr": 1}, "rise_in_the_cell's_pressure_on_insertion_GPa": 3.06, "estimated_change_at_a_relaxed_volume_eV": {"solution_energy": -0.32, "barrier": 0.02}, "at_the_top": {"neighbours": {"Ru": {"count": 5, "shortest_Å": 3.02, "mean_Å": 3.39}, "Zr": {"count": 10, "shortest_Å": 2.81, "mean_Å": 3.37}}, "charge_e": 0.48, "volume_Å³": 15.6, "moment_μB": 0.0, "atoms_near": "Zr -0.09 -2.55 1.18; Zr -1.47 -0.37 -2.39; Zr -1.92 1.83 1.33; Ru 0.73 -2.56 -1.42; Ru 0.73 1.91 2.24; Zr 0.39 2.91 -0.74; Zr 3.02 1.07 0.05; Ru -2.33 2.20 -1.25; Zr 1.72 -0.41 -3.04; Zr 2.24 -0.60 2.68"}, "moving_most_across_the_top": "Zr, 2.8 Å from the guest", "at_the_end": {"neighbours": {"Ru": {"count": 5, "shortest_Å": 2.55, "mean_Å": 3.21}, "Zr": {"count": 9, "shortest_Å": 2.72, "mean_Å": 3.36}}, "charge_e": 0.44, "volume_Å³": 15.2, "moment_μB": 0.0}, "jump_Å": 2.36, "neighbours_left_behind": 8, "other_atoms_that_moved_over_1_Å": ["Zr 2.7", "Ru 1.9"], "band": [[0.0, 0.0], [0.1, 0.16], [0.2, 0.13], [0.2, 0.51], [0.7, 0.92], [1.1, 0.41], [1.3, 0.31], [1.4, 0.5], [1.6, 0.54], [2.1, 0.35], [2.4, 0.18]], "other_bands'_tops_eV": ["1.66 (unfinished)", "1.06 (unfinished)"], "moved_with_spin": false, "rise_in_the_cell's_pressure_from_start_to_top_GPa": -0.12}}, {"cell": 2, "solution_energy_eV": {"r²SCAN": 3.93, "PBEsol": 3.82, "RPBE": 4.03}, "barrier_eV": {"r²SCAN": 0.96, "PBEsol": 0.96, "RPBE": 0.95}, "top_over_the_element_eV": {"r²SCAN": 4.88, "PBEsol": 4.78, "RPBE": 4.99}, "end_over_start_eV": {"r²SCAN": -0.41, "PBEsol": -0.47, "RPBE": -0.33}, "log10_of_the_hop's_rate_per_s": {"100 °C": {"r²SCAN": -0.1, "PBEsol": -0.1, "RPBE": 0.0, "spread": 0.1}, "400 °C": {"r²SCAN": 6.0, "PBEsol": 6.0, "RPBE": 6.0, "spread": 0.0}}, "in_r²SCAN": {"start's_distance_from_the_void_Å": 1.2, "at_the_start": {"neighbours": {"Ru": {"count": 5, "shortest_Å": 2.96, "mean_Å": 3.21}, "Zr": {"count": 9, "shortest_Å": 2.79, "mean_Å": 3.3}}, "charge_e": 0.47, "volume_Å³": 15.1, "moment_μB": 0.0, "atoms_near": "Zr 1.79 0.14 -2.13; Ru -1.41 2.56 0.47; Zr 0.38 -2.94 -0.02; Zr -2.10 0.09 2.11; Ru -1.30 -0.84 -2.56; Zr 2.48 -0.69 1.58; Ru -2.62 -1.66 -0.59; Ru 0.09 -1.64 2.83; Zr 1.21 3.06 -0.04; Zr 0.21 1.83 2.84; Zr -0.94 1.91 -2.65"}, "host_atoms_displaced_over_1_Å_at_the_start": {"Ru": 2, "Zr": 1}, "rise_in_the_cell's_pressure_on_insertion_GPa": 2.71, "estimated_change_at_a_relaxed_volume_eV": {"solution_energy": -0.24, "barrier": 0.0}, "at_the_top": {"neighbours": {"Ru": {"count": 7, "shortest_Å": 2.62, "mean_Å": 3.35}, "Zr": {"count": 8, "shortest_Å": 2.66, "mean_Å": 3.25}}, "charge_e": 0.45, "volume_Å³": 14.7, "moment_μB": 0.0, "atoms_near": "Ru -2.21 1.28 -0.58; Zr 1.26 0.15 -2.34; Zr 2.08 -0.84 1.52; Zr 0.01 -3.02 -0.15; Zr -2.51 0.01 1.88; Ru -0.31 -1.62 2.74; Ru -1.71 -0.73 -2.63; Zr -0.08 1.72 2.74; Zr -0.28 3.28 -0.05; Ru -3.06 -1.54 -0.60; Ru 2.47 2.11 1.44"}, "moving_most_across_the_top": "the guest", "at_the_end": {"neighbours": {"Ru": {"count": 6, "shortest_Å": 2.61, "mean_Å": 3.23}, "Zr": {"count": 9, "shortest_Å": 2.73, "mean_Å": 3.32}}, "charge_e": 0.44, "volume_Å³": 14.5, "moment_μB": 0.0}, "jump_Å": 3.17, "neighbours_left_behind": 8, "other_atoms_that_moved_over_1_Å": ["Ru 2.8", "Zr 2.5"], "band": [[0.0, 0.0], [0.2, 0.32], [0.4, 0.93], [0.4, 1.05], [1.0, 0.87], [1.7, 0.6], [2.0, 0.42], [2.2, 0.33], [2.7, 0.4], [3.0, -0.08], [3.2, -0.36]], "other_bands'_tops_eV": ["1.48", "1.12 (to no well)", "1.48 (unfinished)"], "proposed_paths_that_gave_no_band": 1, "moved_with_spin": false, "rise_in_the_cell's_pressure_from_start_to_top_GPa": -0.01}}, {"cell": 2, "took_the_site_of_a_host_atom": "Zr", "solution_energy_eV": {"r²SCAN": 3.3, "PBEsol": 3.26, "RPBE": 3.37}, "barrier_eV": {"r²SCAN": 1.83, "PBEsol": 2.08, "RPBE": 1.84}, "top_over_the_element_eV": {"r²SCAN": 5.13, "PBEsol": 5.34, "RPBE": 5.21}, "end_over_start_eV": {"r²SCAN": 1.71, "PBEsol": 1.97, "RPBE": 1.73}, "log10_of_the_hop's_rate_per_s": {"100 °C": {"r²SCAN": -11.9, "PBEsol": -15.2, "RPBE": -11.9, "spread": 3.3}, "400 °C": {"r²SCAN": -0.6, "PBEsol": -2.4, "RPBE": -0.6, "spread": 1.8}}, "in_r²SCAN": {"start's_distance_from_the_void_Å": 1.8, "at_the_start": {"neighbours": {"Ru": {"count": 7, "shortest_Å": 3.09, "mean_Å": 3.32}, "Zr": {"count": 9, "shortest_Å": 2.96, "mean_Å": 3.34}}, "charge_e": 0.54, "volume_Å³": 15.5, "moment_μB": 0.0, "atoms_near": "Zr 1.92 -1.67 1.51; Zr -0.92 0.18 -2.84; Zr -2.26 1.63 1.31; Ru 1.06 -2.05 -2.05; Ru -0.23 -0.91 2.98; Zr 2.55 1.95 -0.29; Zr -2.07 -2.06 1.38; Ru 1.65 1.00 -2.63; Ru 0.57 2.95 1.37; Ru -3.31 -0.21 -0.30; Zr -0.12 2.98 -1.59; Ru -0.48 1.58 3.08"}, "host_atoms_displaced_over_1_Å_at_the_start": {"Ru": 1, "Zr": 2}, "rise_in_the_cell's_pressure_on_insertion_GPa": 2.68, "estimated_change_at_a_relaxed_volume_eV": {"solution_energy": -0.24, "barrier": -0.25}, "at_the_top": {"neighbours": {"Ru": {"count": 6, "shortest_Å": 2.67, "mean_Å": 3.3}, "Zr": {"count": 9, "shortest_Å": 3.02, "mean_Å": 3.49}}, "charge_e": 0.51, "volume_Å³": 15.7, "moment_μB": 0.0, "atoms_near": "Ru -2.33 -1.20 -0.50; Ru 1.16 0.24 2.62; Ru 2.10 1.92 0.98; Zr 2.28 -1.97 -0.12; Zr -2.19 1.45 -1.57; Zr 1.23 2.26 -1.78; Zr -0.37 2.26 2.16; Zr 0.65 -0.77 -3.15; Zr -0.78 -3.08 1.05; Ru 1.26 -2.19 2.49"}, "moving_most_across_the_top": "the guest", "at_the_end": {"neighbours": {"Ru": {"count": 6, "shortest_Å": 2.67, "mean_Å": 3.18}, "Zr": {"count": 9, "shortest_Å": 2.95, "mean_Å": 3.49}}, "charge_e": 0.52, "volume_Å³": 15.8, "moment_μB": 0.0}, "jump_Å": 2.35, "neighbours_left_behind": 7, "other_atoms_that_moved_over_1_Å": ["Zr 2.5", "Zr 1.9", "Ru 1.8", "Ru 1.7"], "band": [[0.0, 0.0], [0.2, 0.13], [0.5, 0.41], [0.7, 0.93], [0.8, 1.22], [0.9, 1.38], [1.1, 1.64], [1.3, 1.86], [1.6], [2.0, 1.97], [2.4, 1.92]], "other_bands'_tops_eV": ["2.99"], "moved_with_spin": false, "rise_in_the_cell's_pressure_from_start_to_top_GPa": 1.15}}, {"cell": 3, "solution_energy_eV": {"r²SCAN": 4.36, "PBEsol": 4.03, "RPBE": 4.3}, "barrier_eV": {"r²SCAN": 0.76, "PBEsol": 0.87, "RPBE": 0.77}, "top_over_the_element_eV": {"r²SCAN": 5.12, "PBEsol": 4.9, "RPBE": 5.07}, "end_over_start_eV": {"r²SCAN": 0.0, "PBEsol": 0.15, "RPBE": -0.06}, "log10_of_the_hop's_rate_per_s": {"100 °C": {"r²SCAN": 2.6, "PBEsol": 1.2, "RPBE": 2.4, "spread": 1.4}, "400 °C": {"r²SCAN": 7.4, "PBEsol": 6.6, "RPBE": 7.3, "spread": 0.8}}, "in_r²SCAN": {"start's_distance_from_the_void_Å": 4.4, "at_the_start": {"neighbours": {"Ru": {"count": 5, "shortest_Å": 2.82, "mean_Å": 3.07}, "Zr": {"count": 10, "shortest_Å": 2.92, "mean_Å": 3.57}}, "charge_e": 0.54, "volume_Å³": 16.1, "moment_μB": 0.0, "atoms_near": "Ru -1.68 2.22 -0.41; Zr 0.63 -1.33 2.52; Ru -0.04 -1.85 -2.25; Ru 3.00 -0.71 0.71; Ru -1.99 -0.20 -2.53; Zr -0.13 1.54 -2.85; Ru 1.11 1.79 2.48; Zr -2.37 -0.18 2.41; Zr 0.54 3.43 -0.06; Zr -2.04 -2.86 -0.08; Zr 3.13 1.76 0.09; Zr 2.65 -1.47 -1.94"}, "host_atoms_displaced_over_1_Å_at_the_start": {"Ru": 3, "Zr": 1}, "rise_in_the_cell's_pressure_on_insertion_GPa": 2.22, "estimated_change_at_a_relaxed_volume_eV": {"solution_energy": -0.17, "barrier": -0.06}, "at_the_top": {"neighbours": {"Ru": {"count": 7, "shortest_Å": 2.76, "mean_Å": 3.34}, "Zr": {"count": 10, "shortest_Å": 2.92, "mean_Å": 3.52}}, "charge_e": 0.51, "volume_Å³": 15.5, "moment_μB": 0.0, "atoms_near": "Ru 2.54 -0.16 1.08; Ru -1.11 -1.80 -1.90; Zr -1.11 1.32 -2.36; Zr -0.58 -1.18 2.65; Ru -2.51 1.63 0.39; Zr 2.06 -1.73 -1.81; Zr 2.05 2.45 0.65; Ru -0.01 2.02 2.66; Zr 0.32 -3.37 0.43; Zr -2.98 -1.95 0.13"}, "moving_most_across_the_top": "Ru, 5.8 Å from the guest", "at_the_end": {"neighbours": {"Ru": {"count": 9, "shortest_Å": 3.14, "mean_Å": 3.48}, "Zr": {"count": 9, "shortest_Å": 3.01, "mean_Å": 3.44}}, "charge_e": 0.59, "volume_Å³": 16.3, "moment_μB": 0.0}, "jump_Å": 2.36, "neighbours_left_behind": 5, "other_atoms_that_moved_over_1_Å": ["Ru 2.7", "Ru 2.1", "Ru 1.9", "Ru 1.8", "Zr 1.7", "Ru 1.2"], "band": [[0.0, 0.0], [0.3, 0.1], [0.5, 0.05], [0.8, 0.12], [1.1, 0.6], [1.6, 0.32], [2.0, 0.16], [2.0, 0.07], [2.2, 0.08], [2.3, 0.21], [2.4, -0.23]], "moved_with_spin": false, "rise_in_the_cell's_pressure_from_start_to_top_GPa": 0.36}}, {"cell": 3, "solution_energy_eV": {"r²SCAN": 3.93, "PBEsol": 3.87, "RPBE": 4.22}, "barrier_eV": {"r²SCAN": 0.2, "PBEsol": 0.15, "RPBE": 0.09}, "top_over_the_element_eV": {"r²SCAN": 4.13, "PBEsol": 4.02, "RPBE": 4.3}, "end_over_start_eV": {"r²SCAN": 0.13, "PBEsol": -0.08, "RPBE": -0.18}, "log10_of_the_hop's_rate_per_s": {"100 °C": {"r²SCAN": 10.2, "PBEsol": 10.8, "RPBE": 11.7, "spread": 1.5}, "400 °C": {"r²SCAN": 11.6, "PBEsol": 12.0, "RPBE": 12.5, "spread": 0.9}}, "in_r²SCAN": {"start's_distance_from_the_void_Å": 0.3, "at_the_start": {"neighbours": {"Ru": {"count": 8, "shortest_Å": 2.63, "mean_Å": 3.41}, "Zr": {"count": 8, "shortest_Å": 2.66, "mean_Å": 3.19}}, "charge_e": 0.42, "volume_Å³": 14.5, "moment_μB": 0.0}, "host_atoms_displaced_over_1_Å_at_the_start": {}, "rise_in_the_cell's_pressure_on_insertion_GPa": 2.05, "estimated_change_at_a_relaxed_volume_eV": {"solution_energy": -0.14, "barrier": -0.04}, "at_the_top": {"neighbours": {"Ru": {"count": 6, "shortest_Å": 2.68, "mean_Å": 3.28}, "Zr": {"count": 8, "shortest_Å": 2.8, "mean_Å": 3.31}}, "charge_e": 0.47, "volume_Å³": 15.3, "moment_μB": 0.0, "atoms_near": "Ru -0.93 -2.51 -0.15; Zr 2.27 1.16 -1.14; Zr -0.32 2.49 1.29; Zr 1.38 -2.07 1.46; Ru -2.47 -0.51 -1.42; Zr -1.52 2.16 -1.73; Ru 2.21 1.81 1.63; Zr -2.64 -1.13 1.67; Zr -0.45 -0.49 -3.35; Ru -2.88 1.90 0.50"}, "moving_most_across_the_top": "the guest", "at_the_end": {"neighbours": {"Ru": {"count": 7, "shortest_Å": 2.94, "mean_Å": 3.36}, "Zr": {"count": 7, "shortest_Å": 2.84, "mean_Å": 3.28}}, "charge_e": 0.53, "volume_Å³": 16.0, "moment_μB": 0.0}, "jump_Å": 2.11, "neighbours_left_behind": 7, "other_atoms_that_moved_over_1_Å": ["Zr 1.2", "Ru 1.1", "Zr 1.1", "Ru 1.1"], "band": [[0.0, 0.0], [0.2, 0.13], [0.5, 0.3], [0.9], [1.3, 0.35], [1.7, 0.32], [1.9, 0.29], [2.1, 0.23]], "other_bands'_tops_eV": ["0.52"], "moved_with_spin": false, "rise_in_the_cell's_pressure_from_start_to_top_GPa": 0.25}}], "run_times": ["a search for paths on the learned potential PET-MAD-S 1.6 (101 atoms): 2,805 s on 16 vCPUs (Intel Xeon).", "r²SCAN relaxations and elastic bands in our DFT code, for a guest in a void, 10 runs (101 atoms): 31 to 185 s each on one H100.", "searches for saddles and their ends with a learned potential, and not DFT, 6 runs (101 atoms): 5 to 33 s each on one shared H100.", "searches for lower electronic states, and single points in r²SCAN, PBEsol and RPBE, in our DFT code, 7 runs (100 to 101 atoms): 48 to 136 s each on one H100.", "a search for paths on the learned potential PET-MAD-S 1.6, 2 runs (101 atoms): 1,488 to 2,368 s each on 4 vCPUs (AMD EPYC, Intel Xeon).", "r²SCAN relaxation of an element's crystal in our DFT code (1 atoms): 8 s on 8 vCPUs (AMD EPYC).", "PBEsol relaxation of an element's crystal in our DFT code (1 atoms): 7 s on 8 vCPUs (AMD EPYC).", "RPBE relaxation of an element's crystal in our DFT code (1 atoms): 8 s on 8 vCPUs (AMD EPYC).", "searches for lower electronic states, and single points in r²SCAN, PBEsol and RPBE, in our DFT code, 2 runs (100 atoms): 42 to 43 s each on one H200."]}